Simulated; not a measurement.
{"material": "amorphous SiO₂/largely crystalline HfO₂ with an oxide layer of 75% Ac and 25% Mg", "family": "dipole layers between amorphous silica and largely crystalline hafnia", "design": {"dopant": "Mg", "codopant": "Ac", "share": 75}, "added_cations_1e14_per_cm2": {"Ac": 5.44, "Mg": 1.81}, "method": "Learned potentials made this structure. NEP89 quenched the two films, and PET-MAD relaxed them, and then, with every mass set to 25 u, melted the middle of the stack at 5000 K, held it at 3200 K for 4.5 ps, cooled it to 1400 K in 9 ps and then to 100 K, and relaxed it. r²SCAN at 500 eV (PAW, Γ point, dipole correction) then relaxed it for up to 12 steps, towards 0.12 eV/Å. Atoms tagged 0 stayed where the potentials put them, and those tagged 2 moved as one body. The undoped stacks' and crystalline oxides' values were calculated beforehand in the DFT code, with the same PAW files. A threshold shift is the vacuum step of a blank, which is the same stack with a layer of HfO₂, less this stack's.", "check_against_measurements": "This method missed its check: for six elements, differences between mean shifts were 0.32 V off, where 0.25 was allowed and predicting no change gives 0.44. That supports a large change's direction, and not its size. The other quantities are unchecked. No measured shift was compared for Ac.", "limits": "There is no silicon channel, gate metal or fixed charge, and the layer was put at the interface by hand. The potentials have no explicit long-range electrostatics. PET-MAD's energies favour large dipoles more than r²SCAN's do, so it probably exaggerates differences between layers. The slab's free faces can set its gap. The melt's height is fixed by an assumed volume for each oxide, which the added thickness mostly repeats.", "note": "This is one small glass. Its step scatters from glass to glass by 0.6 to 1.2 V, depending on the layer, so only the mean of many is a prediction. A state's shares are as the DFT code divides it among the atoms, and another division would give other shares.", "zero_of_the_shifts": "The blank only adds HfO₂ to HfO₂, which should shift nothing, yet its vacuum step lies 0.26 ± 0.05 V from that of the stack with no layer, for an unknown cause. So the zero of these shifts is unsure by about that much, and those from the blank were mostly more negative than the measured ones.", "threshold_shift_of_all_cells_V": {"mean": -0.437, "standard_error": 0.076, "cells": 127, "mean_from_the_stack_with_no_layer": -0.168}, "r2SCAN": {"vacuum_step_hafnia_less_silica_eV": -1.82, "slab_gap_eV": 3.779, "highest_filled_state_shares": {"O": 0.89, "Si": 0.01, "Hf": 0.01, "Ac": 0.09, "Mg": 0.0}, "lowest_empty_state_shares": {"O": 0.4, "Si": 0.0, "Hf": 0.6, "Ac": 0.0, "Mg": 0.0}, "threshold_shift_V": -0.041, "largest_force_left_eV_per_angstrom": 0.112, "dopants": {"Ac": {"effective_coordination_number": 5.41, "oxygen_bond_angstrom": 2.536, "share_of_its_oxygens_on_Si": 0.48, "share_of_its_oxygens_on_Hf": 0.52}, "Mg": {"effective_coordination_number": 4.33, "oxygen_bond_angstrom": 2.012, "share_of_its_oxygens_on_Si": 0.89, "share_of_its_oxygens_on_Hf": 0.11}}, "Si_O_Si_bridges": 40, "oxygens_on_one_Si": 16, "O_O_bonds": 0}, "structure_from_the_learned_potentials": {"cell_angstrom": [10.5, 10.5, 29.0], "elements": "O O O O Si O Si O O O O O Si O O Si Si Si O Si Si O O O Si O Si O O Si O O O Si O O O O O Si Si O O Si O O O O O Si Si O O O O O O Si Si O Si O O O Si Si O O Si O O Si O Hf Hf O O O O O O O O O O O O Hf O O Hf Hf O O O Hf Hf O O Hf O Hf Hf O Hf Hf Hf Hf O O Hf O Hf O O O O O O O O O O Hf O O O O Hf Hf Hf Hf O O O O Hf O Hf O O Hf O O O O Ac O O O Ac Mg Ac Ac Ac O Mg O O Ac O O O", "tags": "0100111100100001010001101111000100100000111011001000101111110001101011012121122222111221122212221112111211211122221211112111212221121222222121111111111111111111111", "positions_angstrom": [[7.958, 3.794, 7.426], [6.108, 8.391, 9.734], [5.118, 6.359, 5.126], [9.864, 5.05, 5.875], [2.883, 9.684, 9.356], [0.808, 2.907, 9.566], [4.669, 3.037, 10.065], [6.313, 7.28, 12.111], [9.252, 0.925, 7.577], [0.346, 1.408, 5.444], [6.467, 9.804, 14.586], [6.62, 9.999, 7.439], [1.799, 3.466, 8.388], [5.679, 4.941, 7.214], [5.818, 0.955, 5.266], [1.408, 8.042, 11.315], [1.825, 1.175, 6.121], [7.054, 8.164, 11.025], [1.164, 7.209, 6.332], [4.845, 2.131, 5.817], [5.746, 4.946, 5.582], [6.058, 3.689, 9.466], [7.354, 1.657, 12.192], [1.703, 10.051, 6.127], [0.84, 1.426, 10.287], [7.134, 9.757, 11.565], [0.918, 2.134, 13.44], [4.83, 1.477, 14.306], [5.318, 7.782, 7.455], [0.31, 5.913, 6.906], [3.46, 8.271, 5.78], [4.346, 3.82, 11.44], [8.858, 8.914, 8.606], [5.643, 9.071, 8.388], [2.824, 8.645, 10.643], [2.117, 8.838, 8.206], [7.311, 4.863, 5.117], [4.976, 3.59, 5.065], [1.847, 2.175, 7.409], [2.095, 8.552, 6.607], [9.505, 7.566, 9.257], [10.113, 0.431, 9.925], [5.232, 1.511, 10.562], [9.296, 1.217, 5.947], [10.289, 3.128, 14.031], [3.35, 3.427, 9.088], [4.357, 10.012, 8.706], [9.771, 6.56, 7.932], [8.387, 7.343, 10.462], [6.4, 3.652, 7.898], [5.002, 7.804, 5.855], [8.697, 2.614, 5.371], [0.404, 7.673, 10.08], [8.28, 0.032, 5.398], [7.564, 0.729, 9.534], [0.746, 9.228, 12.208], [1.986, 7.305, 16.924], [8.912, 0.066, 8.887], [6.773, 0.878, 10.948], [1.868, 6.778, 12.205], [6.719, 10.214, 5.802], [3.318, 1.574, 5.544], [5.481, 2.404, 7.327], [0.796, 1.777, 11.851], [1.135, 0.647, 19.223], [8.514, 4.124, 5.929], [2.186, 0.574, 9.841], [6.064, 8.851, 5.177], [6.058, 0.781, 15.126], [9.327, 9.461, 14.009], [1.253, 4.799, 7.639], [0.437, 9.6, 13.78], [6.24, 2.39, 22.111], [8.604, 9.281, 19.673], [7.705, 2.388, 23.504], [2.249, 7.552, 19.758], [10.237, 5.896, 18.326], [0.987, 5.891, 22.114], [0.988, 9.395, 22.111], [0.99, 2.394, 22.121], [8.963, 9.404, 21.913], [3.751, 7.644, 23.87], [5.731, 7.559, 16.507], [10.179, 0.658, 19.936], [10.071, 7.699, 20.239], [6.557, 4.136, 23.933], [3.714, 9.405, 21.915], [5.99, 4.169, 18.595], [4.794, 0.601, 20.212], [3.75, 4.142, 23.881], [5.127, 7.639, 22.404], [7.71, 5.887, 23.503], [7.254, 5.874, 18.197], [1.312, 7.643, 23.923], [8.966, 2.391, 21.922], [5.121, 0.641, 22.403], [3.294, 2.498, 19.911], [4.77, 7.649, 20.285], [5.652, 4.078, 16.564], [10.371, 0.644, 22.406], [4.444, 9.235, 18.282], [5.982, 7.587, 18.566], [3.332, 9.327, 19.891], [6.563, 7.638, 23.929], [3.438, 5.918, 19.897], [5.984, 0.626, 18.564], [7.71, 9.392, 23.5], [0.626, 4.037, 18.284], [7.654, 0.614, 19.909], [7.441, 1.622, 15.07], [2.46, 5.891, 23.5], [6.237, 9.39, 22.114], [2.458, 2.392, 23.508], [8.997, 4.142, 23.877], [4.75, 4.142, 20.296], [1.306, 0.64, 23.932], [1.596, 9.763, 18.495], [7.066, 5.798, 14.71], [4.354, 4.487, 14.207], [4.614, 5.883, 18.312], [8.997, 0.64, 23.878], [9.647, 6.126, 15.364], [2.296, 0.66, 20.378], [8.727, 5.883, 19.79], [6.554, 0.641, 23.929], [1.583, 2.028, 18.472], [3.748, 0.644, 23.877], [1.309, 4.144, 23.935], [10.375, 7.643, 22.401], [8.595, 2.476, 19.692], [0.687, 7.746, 18.346], [10.374, 4.14, 22.409], [7.526, 4.178, 20.038], [8.964, 5.893, 21.917], [9.002, 7.644, 23.87], [3.717, 5.888, 21.917], [2.459, 9.395, 23.498], [3.715, 2.396, 21.922], [5.122, 4.137, 22.408], [1.628, 4.265, 16.591], [6.238, 5.886, 22.118], [5.348, 5.765, 15.5], [7.518, 7.596, 20.009], [5.325, 0.639, 16.594], [0.875, 0.64, 14.16], [10.077, 4.068, 20.232], [3.593, 8.854, 15.92], [9.486, 2.998, 17.874], [2.373, 2.754, 13.757], [7.024, 9.357, 18.229], [8.156, 7.968, 15.618], [7.892, 0.168, 13.367], [1.319, 6.048, 14.79], [3.526, 2.813, 16.035], [4.273, 6.164, 12.222], [3.926, 7.003, 14.535], [4.222, 2.803, 13.048], [2.269, 4.285, 19.583], [1.312, 8.624, 14.712], [8.478, 3.768, 15.415], [6.995, 2.393, 18.319], [9.544, 8.795, 17.891], [4.44, 2.476, 18.353]]}, "structure_after_r2SCAN": {"cell_angstrom": [10.5, 10.5, 29.0], "elements": "O O O O Si O Si O O O O O Si O O Si Si Si O Si Si O O O Si O Si O O Si O O O Si O O O O O Si Si O O Si O O O O O Si Si O O O O O O Si Si O Si O O O Si Si O O Si O O Si O Hf Hf O O O O O O O O O O O O Hf O O Hf Hf O O O Hf Hf O O Hf O Hf Hf O Hf Hf Hf Hf O O Hf O Hf O O O O O O O O O O Hf O O O O Hf Hf Hf Hf O O O O Hf O Hf O O Hf O O O O Ac O O O Ac Mg Ac Ac Ac O Mg O O Ac O O O", "tags": "0100111100100001010001101111000100100000111011001000101111110001101011012121122222111221122212221112111211211122221211112111212221121222222121111111111111111111111", "positions_angstrom": [[7.958, 3.794, 7.426], [6.126, 8.374, 9.715], [5.118, 6.359, 5.126], [9.864, 5.05, 5.875], [2.889, 9.677, 9.361], [0.816, 2.894, 9.563], [4.668, 2.998, 10.049], [6.346, 7.276, 12.101], [9.252, 0.925, 7.577], [0.346, 1.408, 5.444], [6.407, 9.643, 14.516], [6.62, 9.999, 7.439], [1.799, 3.466, 8.388], [5.679, 4.941, 7.214], [5.818, 0.955, 5.266], [1.434, 7.984, 11.285], [1.825, 1.175, 6.121], [7.069, 8.161, 11.012], [1.164, 7.209, 6.332], [4.845, 2.131, 5.817], [5.746, 4.946, 5.582], [6.054, 3.682, 9.464], [7.355, 1.648, 12.158], [1.703, 10.051, 6.127], [0.847, 1.405, 10.271], [7.139, 9.755, 11.525], [0.889, 2.012, 13.431], [4.75, 1.28, 14.247], [5.318, 7.782, 7.455], [0.31, 5.913, 6.906], [3.46, 8.271, 5.78], [4.318, 3.735, 11.434], [8.858, 8.914, 8.606], [5.643, 9.071, 8.388], [2.839, 8.631, 10.63], [2.117, 8.838, 8.206], [7.311, 4.863, 5.117], [4.976, 3.59, 5.065], [1.847, 2.175, 7.409], [2.095, 8.552, 6.607], [9.514, 7.564, 9.254], [10.134, 0.401, 9.9], [5.24, 1.47, 10.51], [9.296, 1.217, 5.947], [10.237, 2.967, 14.017], [3.358, 3.425, 9.061], [4.357, 10.012, 8.706], [9.771, 6.56, 7.932], [8.404, 7.339, 10.454], [6.4, 3.652, 7.898], [5.002, 7.804, 5.855], [8.697, 2.614, 5.371], [0.43, 7.637, 10.04], [8.28, 0.032, 5.398], [7.578, 0.733, 9.512], [0.751, 9.152, 12.176], [1.941, 7.12, 16.886], [8.919, 0.059, 8.883], [6.78, 0.864, 10.922], [1.894, 6.701, 12.136], [6.719, 10.214, 5.802], [3.318, 1.574, 5.544], [5.481, 2.404, 7.327], [0.777, 1.712, 11.835], [1.075, 0.42, 19.232], [8.514, 4.124, 5.929], [2.202, 0.576, 9.823], [6.064, 8.851, 5.177], [5.997, 0.609, 15.068], [9.296, 9.396, 13.939], [1.253, 4.799, 7.639], [0.411, 9.483, 13.75], [6.142, 2.158, 22.083], [8.543, 9.054, 19.617], [7.606, 2.156, 23.475], [2.176, 7.308, 19.715], [10.199, 5.665, 18.34], [0.889, 5.659, 22.086], [0.889, 9.163, 22.082], [0.892, 2.162, 22.092], [8.864, 9.172, 21.885], [3.653, 7.412, 23.842], [5.675, 7.378, 16.496], [10.121, 0.431, 19.948], [9.99, 7.483, 20.223], [6.459, 3.904, 23.905], [3.616, 9.173, 21.886], [5.94, 3.944, 18.565], [4.729, 0.372, 20.2], [3.651, 3.91, 23.852], [5.029, 7.407, 22.376], [7.611, 5.656, 23.474], [7.205, 5.652, 18.182], [1.214, 7.411, 23.894], [8.867, 2.16, 21.893], [5.023, 0.409, 22.375], [3.232, 2.265, 19.874], [4.692, 7.426, 20.263], [5.622, 3.872, 16.554], [10.273, 0.412, 22.377], [4.383, 9.047, 18.258], [5.919, 7.381, 18.522], [3.257, 9.095, 19.849], [6.464, 7.407, 23.901], [3.372, 5.691, 19.852], [5.923, 0.41, 18.536], [7.611, 9.16, 23.471], [0.584, 3.812, 18.263], [7.589, 0.391, 19.883], [7.368, 1.462, 15.004], [2.361, 5.659, 23.471], [6.138, 9.158, 22.086], [2.36, 2.16, 23.48], [8.899, 3.911, 23.849], [4.681, 3.914, 20.277], [1.207, 0.409, 23.904], [1.529, 9.541, 18.5], [6.955, 5.638, 14.693], [4.288, 4.324, 14.229], [4.565, 5.66, 18.291], [8.898, 0.408, 23.85], [9.615, 5.954, 15.364], [2.228, 0.43, 20.392], [8.656, 5.667, 19.746], [6.456, 0.409, 23.9], [1.53, 1.795, 18.478], [3.649, 0.412, 23.848], [1.21, 3.913, 23.906], [10.276, 7.412, 22.373], [8.533, 2.257, 19.652], [0.636, 7.512, 18.284], [10.275, 3.908, 22.38], [7.459, 3.958, 20.021], [8.866, 5.662, 21.889], [8.903, 7.413, 23.842], [3.618, 5.657, 21.889], [2.36, 9.164, 23.47], [3.616, 2.164, 21.894], [5.023, 3.905, 22.38], [1.584, 4.054, 16.596], [6.14, 5.655, 22.09], [5.259, 5.578, 15.513], [7.444, 7.378, 19.98], [5.286, 0.456, 16.553], [0.886, 0.51, 14.128], [10.005, 3.832, 20.229], [3.566, 8.759, 15.821], [9.45, 2.759, 17.872], [2.336, 2.64, 13.744], [6.964, 9.144, 18.206], [8.089, 7.807, 15.49], [7.877, 0.16, 13.358], [1.317, 5.851, 14.726], [3.471, 2.565, 16.004], [4.318, 6.107, 12.206], [3.892, 6.859, 14.512], [4.179, 2.7, 13.036], [2.206, 4.059, 19.576], [1.253, 8.469, 14.669], [8.421, 3.662, 15.388], [6.944, 2.174, 18.301], [9.493, 8.58, 17.86], [4.4, 2.229, 18.342]]}, "run_times": ["melt and quench of 2 cells with the learned potential PET-MAD, 64 runs (163 atoms): 2,132 to 4,833 s each on 4 vCPUs (AMD EPYC, Intel Xeon).", "r²SCAN relaxation, 127 runs (163 atoms): 269 to 2,180 s each on 16 vCPUs (AMD EPYC, Intel Xeon).", "HSE06 single point, 4 runs (163 atoms): 701 to 1,604 s each on 16 vCPUs (AMD EPYC, Intel Xeon)."]}